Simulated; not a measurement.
{"step": "Ta((CH3)3CN)(N(CH3)2)(NH)* → Ta((CH3)3CN)(N(CH3)2)N* + H*", "face": "ε-TaN(10-11)", "about": "Part of a network of reactions for the thermal atomic layer deposition of TaN on itself. The slab was cut from the crystal at rev-vdW-DF2's lattice (a = 5.210, c = 2.913 Å), and is 9.2 Å thick, with its lowest 58% of atoms held and N outermost. In rev-vdW-DF2 it had the lowest surface energy of 12 endings with the film's own formula, of 4 low-index faces that aren't polar, each in its smallest cell. In rev-vdW-DF2's tests of this slab with Cl, CO and an adatom, a finer k-mesh than the energies' moved an energy of adsorption by up to 0.02 eV (0.7%), a wider cell (where the site was the same) by 0.006 eV (0.3%), and more held layers by 0.03 eV (1.1%), where the percentages are of those energies' mean size. Vibrations are taken on a rigid slab, so by the reduced mass the stretch of a bond to one of its N, other than H's, can be a quarter or more too low. The film is taken to be this form of the crystal, though it may grow in another, or be amorphous.", "method": "Plane-wave PAW DFT in our DFT code. rev-vdW-DF2 made the structures and vibrations, from starts that learned potentials proposed, and r²SCAN+rVV10, optB88-vdW and RPBE are single points on those structures. optB88-vdW is close kin to rev-vdW-DF2, so their agreement shows little, and RPBE has no dispersion, so it binds large fragments too weakly. A star marks what is adsorbed. Each fragment is alone in its cell on a clean face, where a film that grows is crowded and rough. Energies are electronic, with no zero-point energy unless they say so. The slab is Ta84N84, with its lowest 98 atoms held, in a cell of 1.96 nm² by 27.5 Å, with a dipole correction. Its k-mesh is 2×2 shifted for structures and 2×2 shifted for energies, which are extrapolated from a Gaussian smearing of 0.2 eV. Each energy had a search for lower electronic states. rev-vdW-DF2's also tested for a magnet, and the other methods have spin only where it found one. Wavenumbers are with the slab held still, so by the reduced mass the stretch of a bond to one of its atoms is too low, by up to about half where that atom is much the lighter. Reactants and products are each at their lowest found, and apart, from runs that aren't among those timed here. Atoms count as bonded within 1.22 times the sum of their covalent radii plus 0.1 Å, and hollows of different stacking aren't told apart.", "search": "The learned potential PET-MAD began 18 scans and 40 guesses with the bonds half made, and refined the lowest, which it also tried at 24 other places. Another learned potential climbed from 32 copies of the lowest tops. DFT tried 4 of the lowest paths, and a lower one may exist. Moves between sites and conformers are taken to be faster than the step. One calculator jumped between all these structures, which is the likely cause of any warning on its trajectory's energy.", "known_errors": ["Against 15 barriers of small molecules on Ru, Rh, Ir and NiAl, derived from measurements (three are those of functionals that match molecular beams, one of them RPBE), the mean absolute error was 0.41 eV (46% of the mean size) in rev-vdW-DF2, 0.50 (55%) in r²SCAN+rVV10, 0.35 (39%) in optB88-vdW and 0.16 (18%) in RPBE. On average rev-vdW-DF2 put the 7 from the gas 0.56 eV (77%) too low, the 5 splittings on the surface 0.29 eV (31%) too low and the 3 recombinations 0.28 eV (22%) too high. In rev-vdW-DF2, 29 differences between them of over 0.2 eV (0.87 on average) were 58% off, and 86% had the right sign. So rev-vdW-DF2 missed our pass mark (0.2 eV and 25%, with differences under 50% off and 85% right in sign). RPBE met it. Trends between faces are barely tested. No measured case had a halogen, a precursor or a large ligand, or was on Mo or a silicide.", "In all 26 whole reactions that were checked against tabulated enthalpies (of metal halides, carbonyls and RuO₄), all four methods put the way from the gaseous precursor to the film too far uphill, by a mean 1.6 to 1.9 eV a molecule (47% to 57% of the mean size). Their spread doesn't show this error, and how it's shared among the steps is unknown.", "A random 162 steps were searched again on PET-MAD alone, about three times as hard and from another seed. In rev-vdW-DF2 its top was over 0.1 eV lower (about 14% of a typical barrier) in 24, and that much higher in 11. Only 10 of the lower ones were converged saddles that lead to the products, and those were at most 0.5 eV lower.", "As a test of the program alone, VASP made r²SCAN+rVV10 single points on the same structures for 1099 steps of smaller fragments without spin. Its barriers differed from our DFT code's by a mean 0.004 eV (0.6% of their mean size), and by at most 0.03."], "outcome": "The top is a saddle that was converged on DFT's forces, with a negative curvature along its mode. DFT relaxations from its two sides gave the structures before and after it. Those could stop at 0.05 eV/Å, so either may be a shelf and no true minimum.", "top_above_the_reactants_eV": {"rev-vdW-DF2": 1.02, "r²SCAN+rVV10": 1.03, "optB88-vdW": 1.14, "RPBE": 1.37, "range": "0.35 eV, 31% of their mean size (0.12 eV without RPBE)"}, "reaction_energy_eV": {"rev-vdW-DF2": -0.56, "r²SCAN+rVV10": -0.57, "optB88-vdW": -0.48, "RPBE": -0.11, "range": "0.46 eV, 107% of their mean size (0.09 eV without RPBE)", "signs": "agree"}, "rates": {"about": "By transition-state theory, at kT/h over the highest in free energy of the top and the two sides, with no tunnelling, diffusion or count of equivalent paths. Where two fragments meet, a constant is per site, and is to be multiplied by both coverages. The adsorbate's atoms vibrate harmonically on a rigid slab, with imaginary modes and those under 50 cm⁻¹ raised to that, which understates the entropy of what is loosely bound.", "°C": [200, 300, 400], "forward": {"rev-vdW-DF2_zero_point_change_to_the_top_eV": -0.14, "rev-vdW-DF2_prefactor_over_the_top_at_300_°C_per_s": "1.3e+12", "log10_rate_constant_per_s": {"rev-vdW-DF2": [2.8, 4.4, 5.6], "r²SCAN+rVV10": [2.7, 4.4, 5.5], "optB88-vdW": [1.4, 3.3, 4.6], "RPBE": [-0.9, 1.4, 3.0], "range": [3.7, 3.0, 2.6], "range_without_RPBE": [1.4, 1.1, 1.0]}}, "backward": {"rev-vdW-DF2_zero_point_change_to_the_top_eV": -0.05, "rev-vdW-DF2_prefactor_over_the_top_at_300_°C_per_s": "4.6e+12", "log10_rate_constant_per_s": {"rev-vdW-DF2": [-3.7, -0.8, 1.3], "r²SCAN+rVV10": [-3.9, -0.9, 1.1], "optB88-vdW": [-4.2, -1.2, 0.9], "RPBE": [-2.6, 0.1, 2.0], "range": [1.6, 1.3, 1.1], "range_without_RPBE": [0.5, 0.4, 0.4]}}}, "in_rev-vdW-DF2": {"apart": {"Ta((CH3)3CN)(N(CH3)2)(NH)*": "Ta to 1 N and 4 Ta; N to 1 Ta; N to 2 Ta", "Ta((CH3)3CN)(N(CH3)2)N*": "Ta to 2 N and 4 Ta; C to 1 Ta; H to 1 Ta; N to 2 Ta (×2)", "H*": "H to 2 Ta"}, "along_the_path": {"before": {"eV_against_the_top_on_the_structures_mesh": -0.69, "parting_N25–H26_Å": 1.02, "bonded": "Ta to 2 N and 4 Ta; C to 1 Ta; H to 1 Ta; N to 1 Ta; N to 2 Ta"}, "top": {"eV_against_the_top_on_the_structures_mesh": 0.0, "parting_N25–H26_Å": 1.32, "bonded": "Ta to 2 N and 4 Ta; C to 1 Ta; H to 1 Ta (×2); N to 1 Ta; N to 2 Ta"}, "after": {"eV_against_the_top_on_the_structures_mesh": -1.06, "parting_N25–H26_Å": 2.38, "bonded": "Ta to 2 N and 4 Ta; C to 1 Ta; H to 1 Ta; N to 1 Ta; N to 2 Ta; H to 2 Ta"}}, "at_the_top": {"bonds_to_the_slab_Å": {"Ta1–N(s)": [2.11, 2.21], "Ta1–Ta(s)": [2.95, 2.97, 3.12, 3.29], "C2–Ta(s)": [2.73], "H5–Ta(s)": [2.16], "N15–Ta(s)": [2.11], "N25–Ta(s)": [2.24, 2.26], "H26–Ta(s)": [1.96]}, "own_bonds_Å": {"C2–C6": 1.55, "C6–C7": 1.53, "C6–C11": 1.54, "Ta1–N15": 2.15, "C6–N15": 1.49, "Ta1–N20": 2.0, "C16–N20": 1.46, "N20–C21": 1.46, "Ta1–N25": 1.93, "N25–H26": 1.32}, "bader_charge_e": -0.62, "bader_charges_e": {"Ta1": 2.23, "C2": -0.12, "C6": 0.36, "C7": 0.01, "C11": 0.01, "N15": -1.3, "C16": 0.33, "N20": -1.15, "C21": 0.34, "N25": -1.34}, "work_function_eV": {"clean": 4.27, "with_it": 3.72}, "d_band_centre_of_the_bonded_atoms_when_clean_eV": 0.92, "largest_move_of_a_slab_atom_Å": 0.18, "wavenumbers_cm-1": "1302i 62 68 71 87 102 107 120 140 153 172 190 218 227 229 250 253 286 290 328 343 351 379 404 426 474 521 534 569 659 763 866 907 912 917 945 965 1005 1041 1050 1058 1116 1132 1145 1184 1214 1241 1279 1338 1361 1389 1402 1413 1419 1429 1433 1435 1437 1441 1442 1456 1458 1496 2457 2871 2875 2904 2914 2920 2931 2943 2965 2999 3002 3008 3014 3014 3054", "structure_Å": "Ta1 0.00 0.00 1.13; C2 -1.59 4.26 1.80; H3 -1.76 4.94 2.65; H4 -2.58 4.04 1.34; H5 -0.83 4.75 1.12; C6 -0.94 2.92 2.26; C7 0.35 3.24 3.02; H8 1.07 3.76 2.37; H9 0.15 3.88 3.90; H10 0.82 2.31 3.38; C11 -1.96 2.24 3.19; H12 -1.51 1.36 3.66; H13 -2.26 2.94 3.99; H14 -2.85 1.94 2.63; N15 -0.62 2.05 1.09; C16 -1.55 -1.31 3.37; H17 -1.37 -2.37 3.63; H18 -2.27 -1.29 2.54; H19 -2.03 -0.82 4.25; N20 -0.31 -0.65 3.00; C21 0.66 -0.65 4.08; H22 0.30 -0.07 4.95; H23 1.62 -0.22 3.74; H24 0.86 -1.69 4.43; N25 1.91 0.02 0.86; H26 2.97 0.74 0.53; Ta(s) -1.35 -1.02 -1.28; Ta(s) 1.95 -1.52 -0.77; Ta(s) -1.69 2.12 -0.73; N(s) -0.20 0.73 -0.94; Ta(s) 1.70 1.82 -0.49; N(s) 0.04 -1.85 0.12; Ta(s) -1.90 5.63 -0.54"}}, "notes": ["Whatever has over nine atoms other than H is in a wider cell than the rest. Each energy is taken against its own cell's clean slab."], "run_times": ["a search for a fragment's poses with the learned potential PET-MAD (194 atoms): 1,507 s on 16 vCPUs (AMD EPYC).", "a search for a step's saddles with the learned potential PET-MAD (194 atoms): 1,831 s on 16 vCPUs (Intel Xeon).", "rev-vdW-DF2 search for a saddle and its ends in our DFT code, with the learned potential PET-MAD choosing the steps, 2 runs (194 atoms): 6,202 to 6,914 s each on 16 vCPUs (AMD EPYC, Intel Xeon).", "rev-vdW-DF2 relaxation of a slab in our DFT code (168 atoms): 202 s on 16 vCPUs (Intel Xeon).", "a run of our DFT code that needed more memory, 2 runs (168 to 194 atoms): 312 to 708 s each on 16 vCPUs (AMD EPYC, Intel Xeon).", "rev-vdW-DF2 single point on a slab in our DFT code, with a search for lower electronic states, 2 runs (168 to 194 atoms): 890 to 1,164 s each on 32 vCPUs (AMD EPYC, Intel Xeon).", "r²SCAN+rVV10 single point on a slab in our DFT code, with a search for lower electronic states, 2 runs (168 to 194 atoms): 1,000 to 1,232 s each on 16 vCPUs (Intel Xeon).", "optB88-vdW single point on a slab in our DFT code, with a search for lower electronic states, 2 runs (168 to 194 atoms): 496 to 613 s each on 16 vCPUs (Intel Xeon).", "RPBE single point on a slab in our DFT code, with a search for lower electronic states, 2 runs (168 to 194 atoms): 363 to 431 s each on 16 vCPUs (Intel Xeon).", "rev-vdW-DF2 single point on a slab in our DFT code, with a search for lower electronic states (168 atoms): 192 s on 16 vCPUs (AMD EPYC).", "searches for saddles and their ends with a learned potential, and not DFT (194 atoms): 34 s on one shared H100.", "rev-vdW-DF2 force constants of an adsorbate by finite differences in our DFT code, 5 runs (194 atoms): 3,650 to 6,239 s each on 16 vCPUs (AMD EPYC, Intel Xeon)."]}